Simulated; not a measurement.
{"formula": "LuVO4", "space_group": "I4_1/amd", "property": "refractive index and optical absorption", "method": {"name": "r²SCAN by independent particles, moved to HSE06's gap, without excitons, local fields, phonons or spin–orbit coupling", "program": "dft", "known_error": "In our tests on 54 crystals with direct gaps over 1.2 eV, it missed the refractive index measured below the gap by 3% on average, while Abbe numbers were about a quarter too high, and absorption near the edge was often only half the measured."}, "notes": ["r²SCAN puts lutetium's filled 4f level too high, so it may form the valence top here or mix into it, where a real crystal's doesn't.", "The onsets share the error of HSE06's gap. In our tests on 35 oxides of early transition metals to which it gave over 4 eV, HSE06's gap was always wider than the measured one, mostly an edge of absorption, by 1.0 eV on average.", "The remaining notes are on the crystal's structure and ground state.", "In our tests on thirteen oxides of pentavalent V, the gap in r²SCAN was from 13% narrower than the measured one to 30% wider, and more often wider."], "structure": {"origin_choice": 2, "cell": {"a": 7.017, "c": 6.214}, "sites": [["Lu", "4a", 0, 0.75, 0.125], ["V", "4b", 0, 0.25, 0.375], ["O", "16h", 0, 0.0632, 0.1995]], "relaxed_in": "r²SCAN", "starting_structure": "a measured one from the Crystallography Open Database"}, "values": {"refractive_index_at_long_wavelengths": 2.08, "electronic_permittivity": 4.31, "refractive_index_at_589_nm": 2.13, "refractive_index_at_589_nm_by_polarisation": {"across c": 2.07, "along c": 2.25}, "birefringence_at_long_wavelengths": 0.161, "birefringence_at_589_nm": 0.175, "abbe_number": 28, "onset_of_direct_absorption_at_1_per_μm_eV": 4.75, "onset_above_band_gap_eV": 0.27, "onset_of_direct_absorption_at_10_per_μm_eV": 5.17, "direct_absorption_at_589_nm_per_μm": 0, "efficiency_of_an_ideal_solar_cell_0.5_μm_thick_by_direct_absorption_percent": 0.0}, "measured": ["The measured optical gap is 3.76 eV, at an unstated temperature, by optical absorption, on a single crystal, taken here to be of the form with space group I4_1/amd (Panchal et al., arXiv:1201.5248, 2012).", "A measured optical gap includes the effect of vibrations, which usually narrow it, by as much as 1 eV in the widest gaps. The exciton's binding lowers it too, and only some calculations include that. It can lie above a calculated one where the gap is indirect or forbidden, or where it is read from a Tauc plot, which depends on the kind of transition that is assumed."], "ground_state": {"method": "r²SCAN", "program": "dft", "energy_above_hull_meV_per_atom": 0, "magnetic_order": "none"}, "notes_on_the_results": {"notes": ["Every transition is moved up by 1.16 eV, which makes the least direct gap 4.48 eV, as in HSE06. That is also its band gap.", "The transition across r²SCAN's least direct gap, at Γ, is forbidden or nearly so: its Kane energy 2|p|²/m is under 0.01 eV. The first transition at that point whose mean Kane energy is 1 eV or more lies 0.38 eV higher.", "The polarisations' onsets lie close together: their spread, from where one reaches 1 per μm to where all do, is 0.05 eV.", "Up to 11 eV, the mean ε₂, smoothed, has peaks of 7.0 at 5.5 eV, 5.7 at 7.2 eV and 6.2 at 7.9 eV."]}, "run_times": {"this_property": ["HSE06 single point (12 atoms, 32 k-points): 17 s on 16 vCPUs (Intel Xeon).", "r²SCAN single point with independent-particle optics, 2 runs (12 atoms, 5×5×5 k-mesh): 16 s (1 k-point for the optics, 39 empty bands) and 3.8 min (55 empty bands) on 4 vCPUs (Intel Xeon).", "Together these used 21 vCPU-minutes."]}}